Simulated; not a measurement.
{"formula": "Ba2NiIr3Sn4", "space_group": "P-4m2", "property": "relaxed structure and formation energy", "method": {"name": "r²SCAN", "program": "our DFT code", "known_error": "On alloys and other crystals with few anions or none in our tests, it missed measured formation enthalpies by 0.05 eV per atom and volumes by 1.5% on average. Its competing phases and elements may have used any of our builds. Put on one zero, their energies agreed within 0.13 meV per atom in nine of ten, but about one magnetic run in fifty ended in another state."}, "notes": ["A learned potential took the relaxation's first steps, and DFT finished it. No distortion of lower symmetry was looked for, except any that an order of spins or orbitals brings, so the crystal may be unstable against one.", "The values with spin–orbit coupling rest on a further run, with no atom moved. All the others leave it out. In our tests on six compounds, our DFT code and VASP differed by 0.01 eV per atom on average in the coupling's effect on the formation energy.", "The hull is built from a list of measured and predicted phases of these elements, in the same method. Most of those were relaxed by a learned potential and then loosely by DFT, which in a few left the potential's cell as it was.", "In our tests the cohesive energies of 22 transition metals missed by 0.4 eV per atom on average, and a compound carries its elements' errors in proportion.", "The states at the Fermi level are averaged over about 0.1 eV.", "A label such as Ir1 counts that element's sites, in the structure's order.", "Our list of phases has no other structure of this formula, so none was compared.", "r²SCAN puts grey tin, the reference for Sn, about 0.1 eV per atom too far below white tin, the metal (against the real difference in Mehl et al., arXiv:2010.07168). So a metal's formation energy can be about 0.1 eV too high for each Sn atom, as our fit to measured intermetallics also finds, with a wide scatter. That changes its energy above the hull only where elemental Sn is a competing phase."], "structure": {"cell": {"a": 4.664, "c": 10.668}, "sites": [["Ba", "2g", 0, 0.5, 0.2428], ["Ni", "1a", 0, 0, 0], ["Ir", "1b", 0.5, 0.5, 0], ["Ir", "2g", 0, 0.5, 0.6282], ["Sn", "1c", 0.5, 0.5, 0.5], ["Sn", "1d", 0, 0, 0.5], ["Sn", "2g", 0, 0.5, 0.8827]], "relaxed_in": "r²SCAN", "before_relaxation": {"source": "a calculated one from the Alexandria database", "space_group": "P-4m2", "cell": {"a": 4.721, "c": 10.698}, "sites": [["Ba", "2g", 0, 0.5, 0.2425], ["Ni", "1a", 0, 0, 0], ["Ir", "1b", 0.5, 0.5, 0], ["Ir", "2g", 0, 0.5, 0.6272], ["Sn", "1c", 0.5, 0.5, 0.5], ["Sn", "1d", 0, 0, 0.5], ["Sn", "2g", 0, 0.5, 0.8826]]}}, "values": {"formation_energy_eV_per_atom": -0.44, "energy_above_hull_meV_per_atom": 55, "cohesive_energy_eV_per_atom": 4.75, "band_gap_eV": 0.0, "states_at_fermi_level_per_eV_per_atom": 0.74, "unenhanced_sommerfeld_coefficient_mJ_per_K2_per_mol_of_atoms": 1.73, "density_g_per_cm3": 9.91, "volume_Å3_per_atom": 23.2, "magnetic_order": "none", "formation_energy_with_spin_orbit_eV_per_atom": -0.428, "band_gap_with_spin_orbit_eV": 0.0, "states_at_fermi_level_with_spin_orbit_per_eV_per_atom": 0.74, "dimensions_of_bonding": 3, "is_polar": false, "nearest_neighbours_Å": {"Ir–Sn": 2.65, "Ni–Sn": 2.65, "Ba–Ni": 3.49}, "neighbours": {"Ba": "2 Ni at 3.49 Å, 6 Ir (2 at 3.49 and 4 at 3.57 Å) and 9 Sn (4 at 3.56, 4 at 3.60 and 1 at 3.84 Å)", "Ni": "4 Sn at 2.65 Å, 4 Ir at 3.30 Å and 4 Ba at 3.49 Å", "Ir1": "4 Sn at 2.65 Å, 4 Ni at 3.30 Å and 4 Ba at 3.49 Å", "Ir2": "5 Sn (4 at 2.70 and 1 at 2.71 Å) and 4 Ba at 3.57 Å", "Sn1 and Sn2": "4 Ir at 2.70 Å, 4 Sn at 3.30 Å and 4 Ba at 3.60 Å [distorted cuboctahedron]", "Sn3": "2 Ni at 2.65 Å, 3 Ir (2 at 2.65 and 1 at 2.71 Å) and 5 Ba (4 at 3.56 and 1 at 3.84 Å)"}, "lowest_mixture_of_other_formulas": [{"formula": "Ba2Ir4Sn5", "space_group": "Cmcm", "share_of_atoms": 0.44, "formation_energy_eV_per_atom": -0.516, "structure_is_by_analogy": true}, {"formula": "BaIrSn2", "space_group": "Cmcm", "share_of_atoms": 0.24, "formation_energy_eV_per_atom": -0.611, "structure_is_by_analogy": true}, {"formula": "Ba3Ir4Sn4", "space_group": "I-43m", "share_of_atoms": 0.22, "formation_energy_eV_per_atom": -0.55, "structure_is_by_analogy": true}, {"formula": "Ni", "share_of_atoms": 0.1}], "energy_above_that_mixture_meV_per_atom": 55}, "notes_on_the_results": {"notes": ["The formation energy is relative to bcc Ba, ferromagnetic fcc Ni, fcc Ir and grey Sn.", "No lower state came from starting with parallel or opposed spins."]}, "run_times": {"relaxation_and_ground_state": ["The learned potential PET-OMat, first guess at the structure, which DFT may not use (10 atoms): 7 s on 4 vCPUs (AMD EPYC).", "Our DFT code, r²SCAN single point, 6 runs (10 atoms): from 15 s (144 k-points, light settings) to 36 s (384 k-points) on 4 vCPUs (AMD EPYC), summing to 3.0 min.", "Our DFT code, r²SCAN single point, 3 runs (20 atoms, 72 k-points, spin-polarised, light settings): 26 to 34 s each on 16 vCPUs (AMD EPYC), summing to 87 s.", "Our DFT code, r²SCAN relaxation (10 atoms, 192 k-points, 5 steps): 12 s on 16 vCPUs (AMD EPYC).", "Our DFT code, r²SCAN single point with band energies (10 atoms, 196 k-points, bands at 111 k-points): 25 s on 16 vCPUs (AMD EPYC).", "Our DFT code, r²SCAN single point with density of states (10 atoms, 147 k-points, 1,176-point k-mesh for the density of states): 17 s on 16 vCPUs (AMD EPYC).", "Our DFT code, r²SCAN+SOC single point with density of states (10 atoms, 147 k-points, 1,176-point k-mesh for the density of states): 47 s on 16 vCPUs (AMD EPYC).", "Together these used 62 vCPU-minutes."]}}